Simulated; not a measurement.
{"formula": "Ta2VTe2Se4", "space_group": "P3m1", "property": "Bader charges", "method": {"name": "r²SCAN+rVV10, with Bader's analysis of the density", "program": "our DFT code", "known_error": "In our tests on over 100 crystals, our DFT code's and VASP's mean charges of an element differed by 0.01 e in the median, and by about 0.3 e at most, in perchlorates, where our DFT code's match a calculation with all the electrons."}, "notes": ["A Bader charge is not an oxidation state: in a salt it's usually smaller, and in an alloy it also counts how the atoms share the space.", "Our own script averages the atoms' charges, and gives any maximum of the density on a bond between two like atoms of a non-metal or metalloid to those atoms.", "Electrons between the atoms, as in an electride, count as an atom's unless the density has a maximum there.", "The values leave out spin–orbit coupling.", "The remaining notes are on the crystal's structure and ground state.", "Without a U, r²SCAN+rVV10 can turn an insulating sulfide or selenide with moments into a metal, as r²SCAN did GaV₄S₈ in our tests, though most such metals had no gap in HSE06 either.", "r²SCAN+rVV10 can give a metal moments that are too large, or that the real one lacks, and can choose the wrong order."], "caution": "The crystal's structure or ground state is in some doubt; see the notes after the results.", "values": {"mean_charges_e": {"Ta": 1.66, "V": 1.1, "Te": -0.53, "Se": -0.84}, "mean_basin_volumes_Å3": {"Ta": 14.1, "V": 11.2, "Te": 33.3, "Se": 28.0}}, "structure": {"cell": {"a": 3.493, "c": 20.625}, "sites": [["Ta", "1a", 0, 0, 0], ["Ta", "1b", "1/3", "2/3", 0.3143], ["V", "1a", 0, 0, 0.6427], ["Te", "1b", "1/3", "2/3", 0.557], ["Te", "1b", "1/3", "2/3", 0.7285], ["Se", "1a", 0, 0, 0.2342], ["Se", "1a", 0, 0, 0.3945], ["Se", "1b", "1/3", "2/3", 0.0801], ["Se", "1b", "1/3", "2/3", 0.9197]], "relaxed_in": "r²SCAN+rVV10", "starting_structure": "a calculated one from the Alexandria database"}, "ground_state": {"method": "r²SCAN+rVV10", "program": "our DFT code", "energy_above_hull_meV_per_atom": 73, "magnetic_order": "ferromagnetic", "kind_of_order_is_decided_in_this_method": false}, "notes_on_the_results": {"notes": ["The remaining notes are on the crystal's structure and ground state.", "The magnetic order is undecided, since the lowest states are too close to rank with confidence."]}, "run_times": {"this_property": ["Our DFT code, r²SCAN+rVV10 single point with Bader charges (9 atoms, 450 k-points, spin-polarised): 86 s on 16 vCPUs (AMD EPYC)."]}}